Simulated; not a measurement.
{"formula": "Ca4Al2Sn5", "space_group": "P2/m", "property": "Mössbauer parameters", "of": {"nucleus": "119Sn"}, "method": {"name": "r²SCAN", "program": "dft", "known_error": "In our tests its isomer shifts missed 27 measured ones by 0.12 mm/s on average, and its splittings were typically a quarter off, and too large for tin(II)."}, "notes": ["The parameters are for atoms at rest. Velocities are for the γ ray of 23.87 keV. The splitting has the sign of eQVzz, for the excited level's tabulated quadrupole moment Q of −132 mb (Stone, IAEA, INDC(NDS)-0833, 2021). A site's number counts its element's sites in the structure's order.", "The isomer shift is against CaSnO₃ or SnO₂, from the density at the nucleus by a straight line that is fitted to the measured shifts of 27 sites. How well it ranks similar crystals hasn't been tested.", "Spin–orbit coupling is left out, which can move the gradients at and beside Sn. In our tests it moved some heavy elements' by next to nothing, and Bi's in Bi₂Se₃ by over half.", "Where the asymmetry is near 1, the signs and Vzz's axis say little."], "values": {"sites": {"Sn1": {"isomer_shift_mm_per_s": 2.55, "quadrupole_splitting_mm_per_s": 2.11, "Vzz_1e21_V_per_m2": 22.1, "asymmetry": 0.99}, "Sn2": {"isomer_shift_mm_per_s": 2.09, "quadrupole_splitting_mm_per_s": -1.36, "Vzz_1e21_V_per_m2": 16.1, "asymmetry": 0.37, "Vzz_axis": "at 88° to its shortest bond (to Al)"}, "Sn3": {"isomer_shift_mm_per_s": 2.0, "quadrupole_splitting_mm_per_s": -0.92, "Vzz_1e21_V_per_m2": 10.3, "asymmetry": 0.7, "Vzz_axis": "towards a neighbouring Sn"}}, "mean_isomer_shift_mm_per_s": 2.15}, "structure": {"cell": {"a": 7.645, "b": 4.619, "c": 8.802, "beta": 90.79}, "sites": [["Ca", "2m", 0.2397, 0, 0.3776], ["Ca", "2m", 0.2766, 0, 0.8693], ["Al", "2n", 0.4218, 0.5, 0.6227], ["Sn", "1b", 0, 0.5, 0], ["Sn", "2n", 0.0761, 0.5, 0.6543], ["Sn", "2n", 0.382, 0.5, 0.1251]], "relaxed_in": "r²SCAN", "starting_structure": "a calculated one from the Alexandria database"}, "ground_state": {"method": "r²SCAN", "program": "dft", "energy_above_hull_meV_per_atom": 76, "magnetic_order": "none"}, "notes_on_the_results": {"notes": ["At Sn1 the asymmetry is so near 1 that the quadrupole splitting and Vzz have no sign.", "By Löwdin's projections, Sn1's valence shell holds 1.56 s and 2.71 p electrons, of which the p orbital along the axis of Vzz holds 1.17 electrons, and the two across it 0.77 each on average; Sn2's valence shell holds 1.40 s and 3.01 p electrons, of which the p orbital along the axis of Vzz holds 0.84 electrons, and the two across it 1.08 each on average; Sn3's valence shell holds 1.38 s and 3.04 p electrons, of which the p orbital along the axis of Vzz holds 0.89 electrons, and the two across it 1.07 each on average. These counts move charge from anions to cations, so they compare only between sites with like neighbours, and to about 0.03 electron. In our tests such counts followed large changes of a gradient, but not always those of about 10%. In a few test crystals an s electron was worth about +3.6 mm/s of shift, and a p electron −0.4."]}, "run_times": {"this_property": ["r²SCAN single point with electric field gradients, 2 runs (11 atoms): 14 s (288 k-points) and 35 s (600 k-points) on 16 vCPUs (Intel Xeon).", "r²SCAN single point (11 atoms, 288 k-points): 33 s on 16 vCPUs (Intel Xeon).", "Together these used 22 vCPU-minutes."]}}